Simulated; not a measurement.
{"title": "On LiF(100), Al(NMe₂)₃ hands one NMe₂ to one Li atom, and leaves with one of the surface's halogen atoms", "sort": "barrier of a ligand exchange", "process": "A model of a step in thermal atomic layer etching. Materials and reagents are varied systematically, so this pair needn't be a known or workable etch.", "equation": "F* + Al(NMe₂)₃ → NMe₂* + AlF(NMe₂)₂", "notation": "A star marks what is bound to the surface. Each gas is the one written molecule, though some would condense or form dimers, as those of Al and Ga do strongly. NMe₂ is dimethylamide.", "surface": "LiF(100). The reacting atom is one of the top Li atoms, chosen for its low coordination. It starts with 5 F as neighbours, of which no F is terminal. Only paths that hand the ligand to that atom were searched.", "series": [{"series": "On fluorides and fluorinated surfaces, Al(NMe₂)₃ hands one NMe₂ to a metal atom, and leaves with one of the surface's halogen atoms", "what_changes": "the surface", "here": "LiF(100)"}, {"series": "On LiF(100), a reagent hands one NMe₂ to one Li atom, and leaves with one of the surface's halogen atoms", "what_changes": "the reagent", "here": "Al(NMe₂)₃"}, {"series": "On LiF(100), M(NMe₂)₃ hands one NMe₂ to one Li atom, and leaves with one of the surface's halogen atoms", "what_changes": "the central atom M", "here": "Al"}, {"series": "On LiF(100), AlL₃ hands one L to one Li atom, and leaves with one of the surface's halogen atoms", "what_changes": "the ligand L", "here": "NMe₂"}], "method": {"slab": "The slab was cut from the crystal, at r²SCAN+rVV10's lattice, as a stoichiometric and nonpolar one whose ending the learned potential PET-MAD chose. Both its sides were relaxed in r²SCAN+rVV10 before its lowest atoms were held. For this record DFT relaxed all but the 60 held atoms of the slab's 150 (Li₇₅F₇₅), in a periodic cell of 11.58 by 11.58 Å at 118° (1.18 nm²) that is 27.5 Å high.", "dft": "Plane-wave PAW DFT, with a cutoff of 570 eV (around which the plane waves fade out), the Γ point alone, Gaussian smearing of 0.02 eV and a dipole correction. Each gas is one molecule in a box, at the same cutoff. Structures were converged on r²SCAN+rVV10's own forces, to 0.03 eV/Å unless a doubt says otherwise, by our optimiser, in which a learned potential only chooses the next point. Each energy is then a single point with a search for lower electronic states, magnetic ones included. The values in HSE06-D3(BJ), rev-vdW-DF2, RPBE and ωB97M-V are such single points on r²SCAN+rVV10's structures, and not those methods' own minima or saddles. RPBE has no dispersion term, so can put a state that dispersion binds, as it does a large adsorbed molecule, far too high.", "search": "Paths were searched with the potential PET-MAD (PET-MAD-S 1.6, learned from r²SCAN without spin), with D3(BJ) added. From 48 choices of reacting atoms it relaxed 197 poses with the bonds half made, tried to climb from 37 of them to saddles, and drove the bonds from 20 other starts, and found 17 paths, repeats included. The choices were of these sorts: Al goes to a bridging F of the same Li atom; Al goes to a bridging F that isn't bonded to that Li atom. 2 of the lowest paths were then tried in the DFT run that was kept. The record gives one that runs downhill from the gas if there is one, and otherwise the lowest, preferring those without side reactions. Each saddle has a negative curvature in DFT, and was followed down on both sides. A lower path, or another reaction altogether, may exist. Any barrier between the gas and the path's start wasn't searched for in DFT. Where a path's products lie above its saddle, it was ranked mostly by their energy in the potential. The potential also searched for deeper bound states, from about 30 starts in which the ligand had already passed. In r²SCAN+rVV10, none had a rise to the products over 0.1 eV above the path's largest.", "zero_point_terms": "They are harmonic, from the vibrations of 16 atoms at and around the reacting bonds, with all the others held. None is given for a value whose free molecule isn't wholly among those atoms.", "warnings": "The optimiser's points go through the program's interface for dynamics, which can warn of a trajectory's energy whenever the search jumps to an unrelated structure. A real change of electronic state at a given structure shows against its single point, and is then listed as a doubt."}, "known_errors": ["This sort missed our check against the temperatures at which chlorosilanes begin to exchange Cl for F on fluoride powders, which tests only an order. Over 14 cases, the path's highest point over the free reagent in r²SCAN+rVV10 put 16 of 22 like pairs (73%) in the measured order, where the mark was 75% and chance gives 50%. No other reagent or sort of surface was tested. Si(CH₃)₄, which doesn't react, lay above SiCl₄ on 5 of the 5 fluorides that have both values, where the mark was 5 of 6. No single step's measured barrier was found.", "A search with twice the effort and another seed led DFT to a highest saddle or a product over 0.1 eV lower in 8 of 28 repeated cases (by up to 1.19 eV), and to another sort of outcome in 3. On bare oxides alone, it found a lower one in 4 of 7. A finer k-mesh changed 14 cases' energies by 0.003 eV on average (0.4% of their mean size), and by at most 0.01.", "Molecules and crystals passed our check of the changes between like cases, against measured or tabulated enthalpies, which include the vibrations that these energies lack. r²SCAN+rVV10's mean errors, with their shares of the enthalpies' mean size, were 0.17 eV (5%) for 19 sublimations of halides, 0.10 eV (9%) for 13 gaseous dimers and adducts, 0.31 eV (33%) for 9 gas reactions that each exchange two to four F for Cl (half of it from InF₃ alone) and 0.33 eV (35%) for 4 reactions that form gaseous acetylacetonates. In the first two groups its values mostly lie above the enthalpies. On r²SCAN+rVV10's structures the four shares were 4, 8, 50 and 52% in HSE06-D3(BJ); 11, 10, 39 and 46% in rev-vdW-DF2; 43, 42, 41 and 53% in RPBE; 4, 5, 35 and 24% in ωB97M-V.", "Energies are electronic ones, extrapolated to no smearing, with no zero-point, thermal or entropy terms and no spin–orbit coupling. They hold for this slab and coverage, and the slab's size wasn't varied for this case."], "doubts": ["Some of these results are doubtful; see the notes after them."], "reacting_bonds": {"site_and_mechanism": "Al goes to a bridging F of the same Li atom", "bonds_to_form": ["N161–Li52", "Al151–F122"], "bonds_to_break": ["Al151–N161"], "bonds_free_to_break_or_stay": ["F122–Li52"]}, "outcome": "One saddle was found on the path. The step's largest rise is from the path's start to the products apart.", "values": [{"quantity": "barrier", "definition": "The energy of the saddle less that of the path's start.", "eV": {"r²SCAN+rVV10": 2.54, "HSE06-D3(BJ)": 2.49, "rev-vdW-DF2": 2.4, "RPBE": 2.17, "ωB97M-V": 2.58}, "agreement": "The slab's 4 methods with dispersion span 0.18 eV, or 7% of r²SCAN+rVV10's value.", "zero_point_term_to_add_eV": {"r²SCAN+rVV10": 0.0}}, {"quantity": "saddle's energy from the gas", "definition": "The energy of the saddle less that of the reactants apart. It's negative where the saddle lies below the gas's level.", "eV": {"r²SCAN+rVV10": 1.09, "HSE06-D3(BJ)": 0.7, "rev-vdW-DF2": 1.26, "RPBE": 2.37, "ωB97M-V": 1.16}, "agreement": "The slab's 4 methods with dispersion agree on the sign, and span 0.56 eV, or 51% of r²SCAN+rVV10's value. RPBE, without dispersion, has the same sign as r²SCAN+rVV10."}, {"quantity": "reverse barrier", "definition": "The energy of the saddle less that of the path's end.", "eV": {"r²SCAN+rVV10": 0.39, "HSE06-D3(BJ)": 0.49, "rev-vdW-DF2": 0.41, "RPBE": 0.62, "ωB97M-V": 0.41}, "agreement": "The slab's 4 methods with dispersion span 0.10 eV, or 26% of r²SCAN+rVV10's value.", "zero_point_term_to_add_eV": {"r²SCAN+rVV10": -0.04}}, {"quantity": "largest rise", "definition": "Each method's own largest rise from one state to a later one, between the reactants and the products, among the states that it calculated. In r²SCAN+rVV10 it's from the path's start to the products apart.", "eV": {"r²SCAN+rVV10": 4.22, "HSE06-D3(BJ)": 4.35, "rev-vdW-DF2": 3.71, "RPBE": 2.37, "ωB97M-V": 4.17}, "agreement": "The slab's 4 methods with dispersion span 0.64 eV, or 15% of r²SCAN+rVV10's value."}, {"quantity": "adsorption energy", "definition": "The energy of the path's start less that of the reactants apart. It's negative where the gas binds. That state is a chemically bound adduct, with Al151–F122 formed. Only places near the reacting sites were searched.", "eV": {"r²SCAN+rVV10": -1.45, "HSE06-D3(BJ)": -1.79, "rev-vdW-DF2": -1.14, "RPBE": 0.2, "ωB97M-V": -1.42}, "agreement": "The slab's 4 methods with dispersion agree on the sign, and span 0.65 eV, or 45% of r²SCAN+rVV10's value. RPBE, without dispersion, has the opposite sign to r²SCAN+rVV10."}, {"quantity": "reaction energy", "definition": "The energy of the products apart less that of the reactants apart. It's negative where the step releases energy. The surface after was relaxed from this path's end, and may not be in its lowest form.", "eV": {"r²SCAN+rVV10": 2.77, "HSE06-D3(BJ)": 2.57, "rev-vdW-DF2": 2.57, "RPBE": 2.36, "ωB97M-V": 2.75}, "agreement": "The slab's 4 methods with dispersion agree on the sign, and span 0.20 eV, or 7% of r²SCAN+rVV10's value. RPBE, without dispersion, has the same sign as r²SCAN+rVV10."}, {"quantity": "reaction energy before anything leaves", "definition": "The energy of the path's end less that of the reactants apart.", "eV": {"r²SCAN+rVV10": 0.7, "HSE06-D3(BJ)": 0.22, "rev-vdW-DF2": 0.84, "RPBE": 1.74, "ωB97M-V": 0.76}, "agreement": "The slab's 4 methods with dispersion agree on the sign, and span 0.62 eV, or 89% of r²SCAN+rVV10's value. RPBE, without dispersion, has the same sign as r²SCAN+rVV10."}, {"quantity": "desorption energy of what leaves", "definition": "The energy of the products apart less that of the path's end. It includes the surface's relaxation afterwards, and no barrier to it was searched for.", "eV": {"r²SCAN+rVV10": 2.07, "HSE06-D3(BJ)": 2.35, "rev-vdW-DF2": 1.73, "RPBE": 0.62, "ωB97M-V": 2.0}, "agreement": "The slab's 4 methods with dispersion agree on the sign, and span 0.62 eV, or 30% of r²SCAN+rVV10's value. RPBE, without dispersion, has the same sign as r²SCAN+rVV10."}, {"quantity": "reaction energy once the surface has settled", "definition": "The same equation's energy, with the surface after in the lowest form that a separate search found for the ligand on that atom. It was relaxed by DFT, at a cutoff of 570 eV throughout, and no path to it was calculated. This record's doubts don't cover that form.", "eV": {"r²SCAN+rVV10": 1.82, "rev-vdW-DF2": 1.79, "RPBE": 1.87, "HSE06-D3(BJ)": 1.68, "ωB97M-V": 1.81}, "agreement": "The slab's 4 methods with dispersion agree on the sign, and span 0.14 eV, or 8% of r²SCAN+rVV10's value. RPBE, without dispersion, has the same sign as r²SCAN+rVV10."}], "notes": ["The potential also found a route to the products apart with no saddle, whose top it puts at +1.1 eV, so the gas may be able to leave without crossing this one.", "The bond Al151–F122 is already made at the path's start, so the reagent is chemically bound there, and any barrier to that bond's forming is unknown.", "The first search's path had its top at +1.09 eV from the reactants apart in r²SCAN+rVV10, and a saddle at which none of the step's bonds was clearly changing. So the search was repeated from another seed. That gave a path whose saddles and end reach +0.98 eV, and whose reaction energy is +2.77 eV. It may have had no saddle, or a higher start. It was less sound or not clearly better, so this record gives the first. The first's reaction energy is +2.77 eV.", "No rate is given, since the barrier or the vibrations that were calculated don't support one."], "states": {"about": "All of these are r²SCAN+rVV10's, unless a key names another method. An atom's number is its place in the cell, and a bonded neighbour is any atom within about 1.3 times the sum of the covalent radii, which at a saddle can be a mere contact. Energies count from the surface before the step, with any arriving gas far away. An imaginary wavenumber is from DFT's curvature along a direction that the optimiser's model gave, so its size is a lower limit. A slab's gap and edges are those of the whole thin slab at its k-points, surface states and underside included, so they aren't the material's own. Where a molecule has no bound empty level, its LUMO is a state of its box. The dipole is the whole cell's, and is positive where its positive end is on top. A bond is called parted once it's over a fifth longer than at first, so its atoms can still be bonded neighbours.", "in_order": [{"state": "the surface before the step", "is": "a minimum", "lengths_Å": {"F122–Li52": 1.99}, "bonded_neighbours_Å": {"Li52": "F110 1.95, F129 1.99, F124 1.99, F122 1.99, F123 1.99", "F122": "Li75 1.98, Li58 1.99, Li52 1.99, Li74 1.99, Li50 2.00"}, "bader_charges_e": {"Li52": 0.92, "F122": -0.91}, "gap_eV": {"r²SCAN+rVV10": 7.77, "HSE06-D3(BJ)": 8.75}, "band_edges_from_the_vacuum_eV": {"r²SCAN+rVV10": {"highest_filled": -8.18, "lowest_empty": -0.41}, "HSE06-D3(BJ)": {"highest_filled": -9.27, "lowest_empty": -0.53}}, "dipole_e_Å": -0.02}, {"state": "the arriving gas", "is": "a molecule of AlC₆H₁₈N₃", "lengths_Å": {"Al151–N161": 1.78}, "bonded_neighbours_Å": {"Al151": "N170 1.78, N152 1.78, N161 1.78", "N161": "C162 1.45, C163 1.45, Al151 1.78"}, "bader_charges_e": {"Al151": 2.46, "N161": -1.51}, "homo_lumo_gap_eV": {"r²SCAN+rVV10": 4.43, "HSE06-D3(BJ)": 4.91}}, {"state": "the path's start", "is": "a minimum", "energy_eV": -1.45, "lengths_Å": {"N161–Li52": 2.16, "Al151–F122": 1.82, "Al151–N161": 1.85, "F122–Li52": 2.26}, "bonded_neighbours_Å": {"Li52": "F123 1.88, F129 1.99, F124 2.05, F110 2.21, F122 2.26, N161 2.16", "F122": "Al151 1.82, Li58 2.11, Li75 2.12, Li52 2.26, Li74 2.30", "Al151": "N152 1.81, N170 1.84, N161 1.85, F122 1.82", "N161": "C162 1.45, C163 1.46, Al151 1.85, Li52 2.16"}, "bader_charges_e": {"Li52": 0.91, "F122": -0.93, "Al151": 2.53, "N161": -1.45, "sum over the atoms from the gas": 0.01}, "gap_eV": {"r²SCAN+rVV10": 3.71, "HSE06-D3(BJ)": 4.26}, "dipole_e_Å": -0.29, "other_bonds_since_the_reactants": "Li74–N170 formed, and Li50–F122 parted"}, {"state": "the saddle", "is": "a saddle", "energy_eV": 1.09, "lengths_Å": {"N161–Li52": 1.88, "Al151–F122": 1.78, "Al151–N161": 3.46, "F122–Li52": 2.33}, "angles_deg": {"Al151–N161–Li52": 73, "F122–Li52–N161": 94, "N161–Al151–F122": 63, "Li52–F122–Al151": 112}, "imaginary_wavenumber_per_cm": 103, "bonded_neighbours_Å": {"Li52": "N161 1.88, F123 1.95, F129 2.03, F124 2.27, F122 2.33", "F122": "Al151 1.78, Li58 2.06, Li75 2.19, Li52 2.33, Li74 2.50", "Al151": "N152 1.77, N170 1.81, F122 1.78, F133 1.84", "N161": "C163 1.43, C162 1.44, Li52 1.88"}, "bader_charges_e": {"Li52": 0.91, "F122": -0.93, "Al151": 2.54, "N161": -1.25}, "gap_eV": {"r²SCAN+rVV10": 1.74, "HSE06-D3(BJ)": 2.2}, "dipole_e_Å": -0.78, "other_bonds_since_the_reactants": "Li74–N170 and F133–Al151 formed, and Li50–F122, Li52–F110, Li71–F133, Li72–F133, Li74–F122 and Li74–F133 parted"}, {"state": "the path's end", "is": "a minimum", "energy_eV": 0.7, "lengths_Å": {"N161–Li52": 1.94, "Al151–F122": 1.75, "Al151–N161": 5.46, "F122–Li52": 3.22}, "bonded_neighbours_Å": {"Li52": "F123 1.86, F129 1.89, N161 1.94", "F122": "Al151 1.75, Li75 1.89, Li58 2.41", "Al151": "F122 1.75, F133 1.79, N152 1.77, N170 1.81", "N161": "C163 1.44, C162 1.44, Li52 1.94, Li62 2.00"}, "bader_charges_e": {"Li52": 0.9, "F122": -0.91, "Al151": 2.55, "N161": -1.29}, "gap_eV": {"r²SCAN+rVV10": 2.38, "HSE06-D3(BJ)": 2.93}, "dipole_e_Å": -0.53, "other_bonds_since_the_reactants": "Li62–N161, Li74–N170 and F133–Al151 formed, and Li50–F122, Li52–F110, Li52–F124, Li58–F122, Li62–F113, Li62–F129, Li72–F133, Li74–F122 and 2 more parted"}, {"state": "the surface after the step", "is": "a minimum", "lengths_Å": {"N161–Li52": 1.9}, "bonded_neighbours_Å": {"Li52": "F123 1.85, F129 1.89, N161 1.90", "N161": "C163 1.44, C162 1.44, Li52 1.90, Li62 2.00"}, "bader_charges_e": {"Li52": 0.9, "N161": -1.3}, "gap_eV": {"r²SCAN+rVV10": 2.24, "HSE06-D3(BJ)": 2.97}, "band_edges_from_the_vacuum_eV": {"r²SCAN+rVV10": {"highest_filled": -3.66, "lowest_empty": -1.42}, "HSE06-D3(BJ)": {"highest_filled": -4.29, "lowest_empty": -1.32}}, "dipole_e_Å": -0.55, "other_bonds_since_the_reactants": "Li62–N161 formed, and Li52–F110, Li52–F124, Li62–F113 and Li62–F129 parted"}, {"state": "the leaving gas", "is": "a molecule of AlC₄H₁₂N₂F", "lengths_Å": {"Al151–F122": 1.65}, "bonded_neighbours_Å": {"F122": "Al151 1.65", "Al151": "F122 1.65, N152 1.76, N170 1.76"}, "bader_charges_e": {"F122": -0.89, "Al151": 2.5}, "homo_lumo_gap_eV": {"r²SCAN+rVV10": 4.42, "HSE06-D3(BJ)": 5.02}}]}, "structures": {"about": "Positions in Å of the reacting groups and the atoms that hold them, with the vacuum along +z. The minima and saddles are r²SCAN+rVV10's. The slab is periodic in its plane, so two bonded atoms may be printed a cell apart.", "the path's start": "Li52 5.66 5.65 14.21; Li58 5.03 8.56 13.93; Li62 3.04 5.11 13.92; Li74 8.71 6.41 14.19; Li75 7.88 9.28 14.00; F110 5.81 5.82 12.01; F122 6.77 7.58 14.60; F123 4.72 4.04 13.94; F124 7.50 4.78 14.01; F129 4.08 6.84 13.95; F133 9.54 8.20 13.95; Al151 6.97 7.03 16.33; N152 6.67 8.54 17.28; C153 7.22 8.67 18.61; C154 5.63 9.52 17.07; H155 6.44 8.59 19.39; H156 7.72 9.64 18.77; H157 7.95 7.88 18.81; H158 6.01 10.55 17.14; H159 4.82 9.43 17.82; H160 5.17 9.42 16.09; N161 5.67 5.71 16.37; C162 5.84 4.33 16.80; C163 4.38 6.19 16.88; H164 6.70 3.88 16.31; H165 4.96 3.74 16.54; H166 5.99 4.23 17.88; H167 4.19 7.22 16.57; H168 3.55 5.58 16.49; H169 4.32 6.15 17.98; N170 8.72 6.48 16.40; C171 9.18 5.16 16.81; C172 9.73 7.46 16.80; H173 9.22 5.04 17.91; H174 10.20 4.97 16.44; H175 8.53 4.38 16.42; H176 10.68 7.28 16.27; H177 9.96 7.40 17.87; H178 9.40 8.47 16.58", "the saddle": "Li52 5.58 5.69 14.57; Li58 5.01 8.53 14.01; Li62 3.17 5.16 14.15; Li74 8.66 6.06 14.14; Li75 7.77 9.50 13.86; F110 5.83 5.82 11.93; F122 6.80 7.67 14.58; F123 4.77 4.03 13.93; F124 7.51 4.67 13.98; F129 4.09 6.88 13.87; F133 9.10 8.48 14.79; Al151 7.89 7.77 15.98; N152 7.41 8.89 17.27; C153 7.74 8.55 18.64; C154 6.54 10.04 17.21; H155 6.84 8.36 19.23; H156 8.29 9.36 19.13; H157 8.36 7.65 18.68; H158 7.02 10.93 17.65; H159 5.61 9.87 17.77; H160 6.26 10.28 16.18; N161 5.05 5.84 16.36; C162 4.88 4.74 17.27; C163 4.47 7.01 16.95; H164 5.26 3.81 16.84; H165 3.81 4.55 17.53; H166 5.39 4.87 18.25; H167 4.58 7.89 16.30; H168 3.38 6.91 17.16; H169 4.92 7.31 17.93; N170 8.85 6.27 16.28; C171 8.32 5.07 16.92; C172 10.25 6.45 16.68; H173 8.45 5.09 18.01; H174 8.84 4.17 16.56; H175 7.25 4.99 16.70; H176 10.87 5.61 16.34; H177 10.36 6.51 17.77; H178 10.67 7.37 16.26", "the path's end": "Li52 5.14 5.57 14.82; Li58 5.01 8.65 13.98; Li62 2.91 5.00 14.49; Li74 8.62 6.05 14.21; Li75 7.69 9.54 13.84; F110 5.82 5.82 11.92; F122 7.15 8.09 14.93; F123 4.77 3.98 13.93; F124 7.53 4.64 14.02; F129 4.21 6.97 13.97; F133 9.68 8.19 14.57; Al151 8.56 8.06 15.96; N152 8.64 9.49 17.01; C153 9.73 9.66 17.95; C154 7.76 10.64 17.00; H155 9.37 9.80 18.98; H156 10.36 10.53 17.70; H157 10.39 8.78 17.95; H158 8.28 11.55 16.67; H159 7.36 10.85 18.00; H160 6.91 10.47 16.34; N161 3.85 5.30 16.23; C162 3.98 4.14 17.07; C163 3.31 6.38 17.02; H164 4.39 3.29 16.50; H165 3.02 3.79 17.51; H166 4.65 4.29 17.94; H167 3.23 7.30 16.42; H168 2.29 6.17 17.42; H169 3.92 6.63 17.91; N170 8.73 6.32 16.39; C171 7.61 5.64 17.04; C172 10.00 5.77 16.87; H173 7.67 5.69 18.13; H174 7.59 4.57 16.76; H175 6.65 6.07 16.74; H176 10.10 4.71 16.60; H177 10.08 5.84 17.97; H178 10.85 6.30 16.44"}, "notes_on_the_results": {"doubts": ["The highest saddle lies 1.6 eV above the top of the potential's best path. Either the potential is that far off here, or DFT has lost a lower route.", "By the surface after the step, Li52 has lost 2 further bonds and risen 1.0 Å. So this path also pulls that atom from its site, and says little about the step at a more open one.", "At the saddle none of the step's own bonds is clearly forming or breaking: each is either well beyond a bond's length or little changed by the unstable mode, in which N161 moves most. So it's either a very loose saddle or that of another motion on the way, such as a group's turning. Values that rest on it are this path's, and a better path may lie lower.", "A second try's path, which wasn't taken, has its top 0.1 eV lower in r²SCAN+rVV10, so there may be an easier way.", "This path leaves the surface 0.95 eV above its lowest form, so its reaction energy, and any rise to its products, overstate what the exchange has to cost."]}, "run_times": ["search for a molecule's low forms with the learned potential OrbMol-v2, 2 runs (20 to 28 atoms): 76 to 80 s each on 8 vCPUs (AMD EPYC, Intel Xeon).", "search for the step's paths with the learned potential PET-MAD and D3(BJ), 2 runs (178 atoms): 6,842 to 11,025 s each on 16 vCPUs (AMD EPYC).", "r²SCAN+rVV10 relaxation, with the learned potential PET-MAD choosing the steps, 13 runs (150 to 178 atoms): 31 to 428 s each on 16 vCPUs (AMD EPYC, Intel Xeon, Intel Xeon 6975P-C).", "r²SCAN+rVV10 single point, with a search for lower electronic states, 19 runs (150 to 178 atoms): 37 to 249 s each on 16 vCPUs (AMD EPYC, AMD EPYC 9755, Intel Xeon, Intel Xeon 6975P-C, Intel Xeon Platinum 8259CL).", "r²SCAN+rVV10 relaxation of a molecule in the DFT code, with the learned potential PET-MAD choosing the steps, 4 runs (20 to 28 atoms): 47 to 72 s each on 8 vCPUs (AMD EPYC 9755, Intel Xeon).", "r²SCAN+rVV10 single point of a molecule in the DFT code, with a search for lower electronic states, 4 runs (20 to 28 atoms): 41 to 87 s each on 8 vCPUs (AMD EPYC, AMD EPYC 9755, Intel Xeon).", "r²SCAN+rVV10 search for saddles and their ends in the DFT code, with the learned potential PET-MAD choosing the steps, 2 runs (178 atoms): 2,245 to 2,416 s each on 16 vCPUs (AMD EPYC 9755, Intel Xeon 6975P-C).", "rev-vdW-DF2 single point of a molecule in the DFT code, with a search for lower electronic states, 4 runs (20 to 28 atoms): 27 to 61 s each on 8 vCPUs (AMD EPYC, AMD EPYC 9755).", "RPBE single point of a molecule in the DFT code, with a search for lower electronic states, 4 runs (20 to 28 atoms): 17 to 30 s each on 8 vCPUs (AMD EPYC, AMD EPYC 9755).", "HSE06-D3(BJ) single point of a molecule in the DFT code, with a search for lower electronic states, 3 runs (20 to 28 atoms): 10 to 13 s each on one H100.", "ωB97M-V single point of a molecule in the DFT code, with a search for lower electronic states, 3 runs (20 to 28 atoms): 18 to 19 s each on one H100.", "rev-vdW-DF2 single point, with a search for lower electronic states, 2 runs (150 to 158 atoms): 28 to 34 s each on 16 vCPUs (AMD EPYC).", "RPBE single point, with a search for lower electronic states, 2 runs (150 to 158 atoms): 17 to 39 s each on 16 vCPUs (AMD EPYC, AMD EPYC 9755).", "HSE06-D3(BJ) single point, with a search for lower electronic states (150 atoms): 21 s on one H200.", "ωB97M-V single point, with a search for lower electronic states (150 atoms): 25 s on one H200.", "rev-vdW-DF2 single points on 4 structures in the DFT code, with a search for lower electronic states, 2 runs (178 atoms): 173 to 326 s each on 16 vCPUs (AMD EPYC, AMD EPYC 9755).", "RPBE single points on 4 structures in the DFT code, with a search for lower electronic states, 2 runs (178 atoms): 115 to 169 s each on 16 vCPUs (AMD EPYC, AMD EPYC 9755).", "HSE06-D3(BJ) single points on 4 structures in the DFT code, with a search for lower electronic states, 2 runs (178 atoms): 55 to 60 s each on one H100.", "ωB97M-V single points on 4 structures in the DFT code, with a search for lower electronic states, 2 runs (178 atoms): 101 to 117 s each on one H100.", "r²SCAN+rVV10 force constants by finite differences in the DFT code, 10 runs (150 to 178 atoms): 1,089 to 3,440 s each on 16 vCPUs (AMD EPYC, AMD EPYC 9755, Intel Xeon, Intel Xeon 6975P-C).", "r²SCAN+rVV10 force constants by finite differences in the DFT code, 3 runs (20 to 28 atoms): 129 to 556 s each on 8 vCPUs (AMD EPYC, AMD EPYC 9755).", "search for bound states with the learned potential PET-MAD and D3(BJ) (178 atoms): 382 s on 16 vCPUs (Intel Xeon).", "search for low forms with the learned potential PET-MAD and D3(BJ) (158 atoms): 1,585 s on 16 vCPUs (AMD EPYC).", "HSE06-D3(BJ) single point, with a search for lower electronic states (158 atoms): 17 s on one H100.", "ωB97M-V single point, with a search for lower electronic states (158 atoms): 22 s on one H100.", "r²SCAN+rVV10 relaxation of a molecule in the DFT code, with the learned potential OrbMol-v2 choosing the steps, 2 runs (20 to 28 atoms): 33 to 34 s each on 16 vCPUs (AMD EPYC).", "r²SCAN+rVV10 single point of a molecule in the DFT code, with a search for lower electronic states, 2 runs (20 to 28 atoms): 36 to 44 s each on 16 vCPUs (AMD EPYC).", "rev-vdW-DF2 single point of a molecule in the DFT code, with a search for lower electronic states (28 atoms): 29 s on 16 vCPUs (AMD EPYC).", "RPBE single point of a molecule in the DFT code, with a search for lower electronic states (28 atoms): 14 s on 16 vCPUs (AMD EPYC).", "HSE06-D3(BJ) single point of a molecule in the DFT code, with a search for lower electronic states (28 atoms): 14 s on one H200.", "ωB97M-V single point of a molecule in the DFT code, with a search for lower electronic states, 2 runs (20 to 28 atoms): 16 to 25 s each on one H200.", "a run of the DFT code that needed more memory (20 atoms): 30 s on 8 vCPUs (AMD EPYC).", "HSE06-D3(BJ) single point of a molecule in the DFT code, with a search for lower electronic states (20 atoms): 99 s on 16 vCPUs (Intel Xeon)."]}